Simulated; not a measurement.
{"formula": "Sr2AuZn", "space_group": "P2_1/m", "property": "relaxed structure and formation energy", "method": {"name": "r²SCAN", "program": "dft", "known_error": "On alloys and other crystals with few anions or none in our tests, it missed measured formation enthalpies by 0.05 eV per atom and volumes by 1.5% on average. Its competing phases and elements may have used any of our builds. Put on one zero, their energies agreed within 0.13 meV per atom in nine of ten, but about one magnetic run in fifty ended in another state."}, "notes": ["A learned potential took the relaxation's first steps, and DFT finished it. No distortion of lower symmetry was looked for, except any that an order of spins or orbitals brings, so the crystal may be unstable against one.", "The values with spin–orbit coupling rest on a further run, with no atom moved. All the others leave it out.", "The hull is built from a list of measured and predicted phases of these elements, in the same method. Most of those were relaxed by a learned potential and then loosely by DFT, which in a few left the potential's cell as it was.", "In our tests the cohesive energies of 22 transition metals missed by 0.4 eV per atom on average, and a compound carries its elements' errors in proportion.", "The states at the Fermi level are averaged over about 0.1 eV.", "A label such as Sr1 counts that element's sites, in the structure's order.", "The formation energy is relative to fcc Sr (ferromagnetic in r²SCAN, unlike the real metal; the moments lower that metal by about 8 meV per Sr atom), fcc Au and hcp Zn."], "values": {"formation_energy_eV_per_atom": -0.52, "energy_above_hull_meV_per_atom": 5, "cohesive_energy_eV_per_atom": 2.64, "band_gap_eV": 0.0, "states_at_fermi_level_per_eV_per_atom": 0.63, "unenhanced_sommerfeld_coefficient_mJ_per_K2_per_mol_of_atoms": 1.48, "density_g_per_cm3": 5.99, "volume_Å3_per_atom": 30.32, "magnetic_order": "none", "formation_energy_with_spin_orbit_eV_per_atom": -0.528, "band_gap_with_spin_orbit_eV": 0.0, "states_at_fermi_level_with_spin_orbit_per_eV_per_atom": 0.58, "dimensions_of_bonding": 3, "is_polar": false, "nearest_neighbours_Å": {"Au–Zn": 2.68, "Sr–Zn": 3.27}, "neighbours": {"Sr1": "4 Zn (1 at 3.27, 2 at 3.38 and 1 at 3.47 Å), 3 Au (1 at 3.28 and 2 at 3.35 Å) and 6 Sr (2 at 3.99, 2 at 4.09 and 2 at 4.15 Å)", "Sr2": "3 Zn (1 at 3.28 and 2 at 3.38 Å), 4 Au (1 at 3.30, 2 at 3.35 and 1 at 3.46 Å) and 6 Sr (2 at 4.03, 2 at 4.06 and 2 at 4.09 Å)", "Au": "2 Zn at 2.68 Å (117° apart) and 7 Sr at 3.28 to 3.46 Å", "Zn": "2 Au at 2.68 Å (117° apart) and 7 Sr at 3.27 to 3.47 Å"}, "lowest_mixture_of_other_formulas": [{"formula": "Sr3Au2", "space_group": "R-3", "share_of_atoms": 0.625, "formation_energy_eV_per_atom": -0.693, "structure_is_from": "the Materials Project"}, {"formula": "SrZn2", "space_group": "Imma", "share_of_atoms": 0.375, "formation_energy_eV_per_atom": -0.246, "structure_is_from": "the Materials Project"}], "energy_above_that_mixture_meV_per_atom": 5}, "structure": {"cell": {"a": 6.261, "b": 4.566, "c": 8.974, "beta": 109.03}, "sites": [["Sr", "2e", 0.2075, 0.25, 0.4269], ["Sr", "2e", 0.7193, 0.25, 0.9309], ["Au", "2e", 0.1626, 0.25, 0.7809], ["Zn", "2e", 0.656, 0.25, 0.2794]], "relaxed_in": "r²SCAN", "before_relaxation": {"source": "a calculated one from the Alexandria database", "space_group": "P2_1/m", "cell": {"a": 6.312, "b": 4.642, "c": 8.973, "beta": 110.01}, "sites": [["Sr", "2e", 0.2069, 0.25, 0.4267], ["Sr", "2e", 0.7187, 0.25, 0.9311], ["Au", "2e", 0.1577, 0.25, 0.7825], ["Zn", "2e", 0.651, 0.25, 0.2811]]}}, "notes_on_the_results": {"notes": ["Another structure of this formula, one from Alexandria in space group Amm2, lies 1 meV per atom below the crystal, which counts as a tie, and has nearly the same volume.", "No lower state came from starting with parallel or opposed spins."]}, "run_times": {"relaxation_and_ground_state": ["The learned potential PET-MAD, first guess at the structure, which DFT may not use (8 atoms): 13 s on 4 vCPUs (AMD EPYC).", "r²SCAN single point, 3 runs (8 atoms): from 13 s (144 k-points, light settings) to 26 s (36 k-points, spin-polarised) on 4 vCPUs (AMD EPYC), summing to 53 s.", "r²SCAN single point, 9 runs: from 10 s (8 atoms, 378 k-points) to 30 s (16 atoms, 72 k-points, spin-polarised, light settings) on 16 vCPUs (AMD EPYC), summing to 2.5 min.", "r²SCAN relaxation, 2 runs (8 atoms): 17 s (378 k-points, 4 steps) and 18 s (160 k-points, 6 steps) on 16 vCPUs (AMD EPYC).", "r²SCAN single point with band energies (8 atoms, 200 k-points, bands at 272 k-points): 15 s on 16 vCPUs (AMD EPYC).", "r²SCAN single point with density of states (8 atoms, 80 k-points, 640-point k-mesh for the density of states): 8 s on 16 vCPUs (AMD EPYC).", "r²SCAN+SOC single point with density of states (8 atoms, 80 k-points, 640-point k-mesh for the density of states): 36 s on 16 vCPUs (AMD EPYC).", "Together these used 69 vCPU-minutes."]}}